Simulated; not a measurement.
{"formula": "BaPtGa4", "space_group": "Cmcm", "property": "relaxed structure and formation energy", "method": {"name": "r²SCAN", "program": "dft", "known_error": "On alloys and other crystals with few anions or none in our tests, it missed measured formation enthalpies by 0.05 eV per atom and volumes by 1.5% on average. Its competing phases and elements may have used any of our builds. Put on one zero, their energies agreed within 0.13 meV per atom in nine of ten, but about one magnetic run in fifty ended in another state."}, "notes": ["A learned potential took the relaxation's first steps, and DFT finished it. No distortion of lower symmetry was looked for, except any that an order of spins or orbitals brings, so the crystal may be unstable against one.", "The values with spin–orbit coupling rest on a further run, with no atom moved. All the others leave it out.", "The hull is built from a list of measured and predicted phases of these elements, in the same method. Most of those were relaxed by a learned potential and then loosely by DFT, which in a few left the potential's cell as it was.", "In our tests the cohesive energies of 22 transition metals missed by 0.4 eV per atom on average, and a compound carries its elements' errors in proportion.", "The states at the Fermi level are averaged over about 0.1 eV.", "A label such as Ga1 counts that element's sites, in the structure's order.", "The formation energy is relative to bcc Ba, fcc Pt and α-Ga.", "Our list of phases has no other structure of this formula, so none was compared."], "values": {"formation_energy_eV_per_atom": -0.54, "energy_above_hull_meV_per_atom": 116, "cohesive_energy_eV_per_atom": 3.72, "band_gap_eV": 0.0, "states_at_fermi_level_per_eV_per_atom": 0.33, "unenhanced_sommerfeld_coefficient_mJ_per_K2_per_mol_of_atoms": 0.77, "density_g_per_cm3": 7.98, "volume_Å3_per_atom": 21.21, "magnetic_order": "none", "formation_energy_with_spin_orbit_eV_per_atom": -0.533, "band_gap_with_spin_orbit_eV": 0.0, "states_at_fermi_level_with_spin_orbit_per_eV_per_atom": 0.33, "dimensions_of_bonding": 3, "is_polar": false, "nearest_neighbours_Å": {"Pt–Ga": 2.47, "Ga–Ga": 2.67, "Ba–Ga": 3.18}, "neighbours": {"Ba": "13 Ga at 3.18 to 3.52 Å and 2 Pt at 3.52 Å", "Pt": "7 Ga (1 at 2.47, 2 at 2.59 and 4 at 2.63 Å) and 2 Ba at 3.52 Å", "Ga1": "8 Ga (4 at 3.05, 2 at 3.22 and 2 at 3.43 Å) and 4 Ba at 3.42 Å [cuboctahedron]", "Ga2": "1 Pt at 2.47 Å, 8 Ga (4 at 3.05 and 4 at 3.26 Å) and 3 Ba (1 at 3.18 and 2 at 3.52 Å) [distorted cuboctahedron]", "Ga3": "3 Pt (1 at 2.59 and 2 at 2.63 Å), 6 Ga (1 at 2.67 and 5 at 3.08 to 3.26 Å) and 3 Ba (2 at 3.28 and 1 at 3.49 Å)"}, "lowest_mixture_of_other_formulas": [{"formula": "BaPt2Ga4", "space_group": "Pnma", "share_of_atoms": 0.583, "formation_energy_eV_per_atom": -0.76, "structure_is_by_analogy": true}, {"formula": "BaGa4", "space_group": "I4/mmm", "share_of_atoms": 0.417, "formation_energy_eV_per_atom": -0.509, "structure_is_from": "the Materials Project"}], "energy_above_that_mixture_meV_per_atom": 116}, "structure": {"cell": {"a": 4.417, "b": 16.788, "c": 6.863}, "sites": [["Ba", "4c", 0, 0.3824, 0.25], ["Pt", "4c", 0, 0.7192, 0.25], ["Ga", "4a", 0, 0, 0], ["Ga", "4c", 0, 0.5718, 0.25], ["Ga", "8f", 0, 0.1903, 0.0553]], "relaxed_in": "r²SCAN", "before_relaxation": {"source": "a calculated one from the Alexandria database", "space_group": "Cmcm", "cell": {"a": 4.481, "b": 16.931, "c": 6.873}, "sites": [["Ba", "4c", 0, 0.3823, 0.25], ["Pt", "4c", 0, 0.72, 0.25], ["Ga", "4a", 0, 0, 0], ["Ga", "4c", 0, 0.5715, 0.25], ["Ga", "8f", 0, 0.1885, 0.054]]}}, "notes_on_the_results": {"notes": ["No moments survive from a start with parallel spins."]}, "run_times": {"relaxation_and_ground_state": ["The learned potential PET-MAD, first guess at the structure, which DFT may not use (12 atoms): 17 s on 4 vCPUs (AMD EPYC).", "r²SCAN single point, 3 runs (12 atoms): from 15 s (160 k-points, light settings) to 29 s (48 k-points, spin-polarised) on 4 vCPUs (Intel Xeon), summing to 71 s.", "r²SCAN single point (12 atoms, 360 k-points): 19 s on 16 vCPUs (Intel Xeon).", "r²SCAN relaxation, 2 runs (12 atoms, 5 steps): 22 s (162 k-points) and 25 s (360 k-points) on 16 vCPUs (Intel Xeon).", "r²SCAN single point with band energies (12 atoms, 162 k-points, bands at 168 k-points): 21 s on 16 vCPUs (Intel Xeon).", "r²SCAN single point with density of states (12 atoms, 135 k-points, 1,080-point k-mesh for the density of states): 26 s on 16 vCPUs (Intel Xeon).", "r²SCAN+SOC single point with density of states (12 atoms, 135 k-points, 1,080-point k-mesh for the density of states): 60 s on 16 vCPUs (Intel Xeon).", "Together these used 52 vCPU-minutes."]}}